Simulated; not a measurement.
{"formula": "Sc2InGa2", "space_group": "P4/mbm", "property": "Bader charges", "method": {"name": "r²SCAN, with Bader's analysis of the density", "program": "our DFT code", "known_error": "In our tests on over 100 crystals, our DFT code's and VASP's mean charges of an element differed by 0.01 e in the median, and by about 0.3 e at most, in perchlorates, where our DFT code's match a calculation with all the electrons."}, "notes": ["A Bader charge is not an oxidation state: in a salt it's usually smaller, and in an alloy it also counts how the atoms share the space.", "Our own script averages the atoms' charges, and gives any maximum of the density on a bond between two like atoms of a non-metal or metalloid to those atoms.", "Electrons between the atoms, as in an electride, count as an atom's unless the density has a maximum there."], "values": {"mean_charges_e": {"Sc": 1.48, "In": -0.53, "Ga": -1.21}, "mean_basin_volumes_Å3": {"Sc": 12.6, "In": 26.7, "Ga": 23.7}}, "structure": {"cell": {"a": 6.944, "c": 4.109}, "sites": [["Sc", "4g", 0.1712, 0.6712, 0], ["In", "2b", 0, 0, 0.5], ["Ga", "4h", 0.3742, 0.8742, 0.5]], "relaxed_in": "r²SCAN", "starting_structure": "a calculated one from the Alexandria database"}, "ground_state": {"method": "r²SCAN", "program": "our DFT code", "energy_above_hull_meV_per_atom": 0, "magnetic_order": "none"}, "run_times": {"this_property": ["Our DFT code, r²SCAN single point with Bader charges (10 atoms, 432 k-points): 27 s on 4 vCPUs (AMD EPYC)."]}}